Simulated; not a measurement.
{"formula": "SrGe(BO3)2", "space_group": "R-3", "property": "dielectric response", "method": {"name": "r²SCAN perturbation theory, at 0 K", "program": "dft", "known_error": "In our tests against measurements, in r²SCAN, electronic permittivities of main-group and closed-shell compounds were typically 4% too high (65 crystals), and static ones under 20 were 4% off (85, mostly measured at room temperature)."}, "notes": ["The indices and the reflectance, at normal incidence, hold well below the gap and above the vibrations, and the polarisability is by Clausius and Mossotti's relation. A single permittivity is a mean over directions, and the single index and the reflectance follow from the mean electronic permittivity. The principal indices are listed lowest first, and the birefringence is their spread.", "Tensors have x along a and y in the plane of a and b, and a Born tensor is that of the atom at its site's listed position, with a row for each direction of the field.", "The listed frequencies are harmonic, at Γ and transverse, with each degenerate set given once. Stability away from Γ wasn't calculated.", "The remaining notes are on the crystal's structure and ground state.", "The gap in r²SCAN is typically 20 to 30% too narrow, by our tests."], "structure": {"cell": {"a": 4.78, "c": 16.407}, "sites": [["Sr", "3a", 0, 0, 0], ["Ge", "3b", 0, 0, 0.5], ["B", "6c", 0, 0, 0.2292], ["O", "18f", 0.02, 0.4158, 0.9008]], "relaxed_in": "r²SCAN", "starting_structure": "a calculated one, made by putting other elements into a structure from the Materials Project or the Crystallography Open Database and relaxing it with the learned potential PET-OMat"}, "values": {"static_permittivity": 8.92, "electronic_permittivity": 3.04, "ionic_permittivity": 5.88, "refractive_index": 1.74, "principal_refractive_indices": [1.668, 1.781, 1.781], "birefringence": 0.112, "reflectance_below_the_gap": 0.074, "electronic_polarisability_Å3_per_formula_unit": 10.5, "static_permittivity_tensor": [[9.53, 0, 0], [0, 9.53, 0], [0, 0, 7.7]], "electronic_permittivity_tensor": [[3.17, 0, 0], [0, 3.17, 0], [0, 0, 2.78]], "born_charges_e": [{"site": "Sr", "mean": 2.59, "tensor": [[2.4, 0.03, 0], [-0.03, 2.4, 0], [0, 0, 2.97]]}, {"site": "Ge", "mean": 4.11, "tensor": [[4.43, -0.3, 0], [0.3, 4.43, 0], [0, 0, 3.48]]}, {"site": "B", "mean": 2.18, "tensor": [[2.91, 0.25, 0], [-0.25, 2.91, 0], [0, 0, 0.71]]}, {"site": "O", "mean": -1.84, "tensor": [[-2.15, -0.62, -0.3], [-0.54, -2.07, 0.07], [-0.28, 0.05, -1.31]]}], "infrared_active_frequencies_cm-1": [130, 161, 282, 321, 395, 396, 670, 742, 988, 1245], "permittivity_that_each_adds": [1.6, 1.21, 0.84, 0.01, 0.27, 1.22, 0.04, 0.14, 0.0, 0.53], "other_optical_frequencies_cm-1": [200, 283, 404, 449, 654, 758, 994, 1234], "highest_polar_longitudinal_frequency_cm-1": 1405}, "ground_state": {"method": "r²SCAN", "program": "dft", "energy_above_hull_meV_per_atom": 14, "magnetic_order": "none"}, "notes_on_the_results": {"notes": ["Of the 5.88 that the ions add to the mean permittivity, 1.60 comes from the vibration at 130 cm⁻¹ (kinetic energy 65% Sr, 21% O and 12% Ge), 1.22 from that at 396 cm⁻¹ (61% O and 33% Ge) and 1.21 from that at 161 cm⁻¹ (57% Sr and 37% O). The polar vibrations' mean frequency, weighted by what each adds and taken over inverse squares, is 191 cm⁻¹.", "The lowest optical vibration's kinetic energy is 65% Sr, 21% O and 12% Ge, and the highest one's 73% B and 26% O.", "The structure's symmetry forbids piezoelectricity."]}, "run_times": {"this_property": ["r²SCAN DFPT Γ-point phonons, permittivity and Born charges with their ground state (10 atoms, 98 k-points, further k-points of its own for the field's response): 29 s on 4 vCPUs (Intel Xeon 6975P-C)."]}}